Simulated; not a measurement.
{"formula": "AcRhSnO6", "space_group": "P-31c", "property": "orbital make-up of the electronic states", "method": {"name": "r²SCAN, with Löwdin's projections of the states", "program": "our DFT code", "known_error": "In our tests on 61 crystals, our DFT code and VASP agreed within 0.05 eV on a centre and 1 point on a share nine times in ten, but another choice of orbitals often changes a share by 10 to 60% of itself, and typically moves a centre by 0.1 eV, or by 0.3 for an early metal's d and 0.7 for a metal's p."}, "notes": ["Our DFT code projects the states on free atoms' orbitals, made orthogonal by Löwdin's method, and our own script averages over energy, so counts and shares are approximate.", "A shell's centre is the mean energy of the middle 80% of its filled states, over all its element's atoms, and its marks are the means around their 10% and 90% points. Its count includes its share of the bonds, so a formally empty shell has one too.", "What a shell has below the lowest energy that is counted, as in the 2s bands of N, O and F, is left out, so its count can be short.", "Energies are from the Fermi level, and states are counted down to −12 eV, or −17 for Sn 5s. A shell may have gaps between its marks, so its centre is a mean and needn't be a level. Weight in a distant band can pull a mark far out, and the centre too.", "Densities of states are of both spins, and are converged to about 5%, except beside narrow peaks and in dips. Those at the Fermi level are averaged over about 0.1 eV, so beside a steep edge they take in its tail.", "The rest of the states lies in shells that aren't named, such as most elements' outer s, or in no orbital, as between the atoms. Most metals' empty p shells aren't projected on, so their neighbours' counts and shares take in part of that weight.", "The d shell of Ac is wide enough to take in part of the neighbours' states, so its weight in the filled states and at the Fermi level can be too high.", "The f shell of Ac is empty in the free atom, so its count is mixed in from other states, and its weight in the filled states and at the Fermi level depends much on the projection.", "These states are calculated without spin–orbit coupling, which would split Sn 5p.", "The remaining notes are on the crystal's structure and ground state.", "Without a U, r²SCAN can turn an insulating oxide or halide with moments into a metal.", "The magnetic orders were compared without spin–orbit coupling, which is strong on Rh, and can change which is lowest.", "r²SCAN can give a metal moments that are too large, or that the real one lacks, and can choose the wrong order."], "caution": "The crystal's structure or ground state is in some doubt; see the notes after the results.", "structure": {"cell": {"a": 5.316, "c": 10.703}, "sites": [["Rh", "2c", "1/3", "2/3", 0.25], ["Ac", "2b", 0, 0, 0], ["Sn", "2d", "2/3", "1/3", 0.25], ["O", "12i", 0.0147, 0.3834, 0.1456]], "relaxed_in": "r²SCAN", "starting_structure": "a calculated one from the Alexandria database"}, "values": {"filled_shells": {"Rh 4d": {"electrons_per_atom": 6.6, "centre_eV": -4.24, "lower_mark_eV": -6.3, "upper_mark_eV": -0.6}, "Ac 6d": {"electrons_per_atom": 0.9, "centre_eV": -3.46, "lower_mark_eV": -6.0, "upper_mark_eV": -1.4}, "Ac 5f": {"electrons_per_atom": 0.4, "centre_eV": -2.93, "lower_mark_eV": -5.7, "upper_mark_eV": -1.2}, "Sn 5s": {"electrons_per_atom": 0.6, "centre_eV": -6.62, "lower_mark_eV": -7.4, "upper_mark_eV": -3.4}, "Sn 5p": {"electrons_per_atom": 0.8, "centre_eV": -4.46, "lower_mark_eV": -6.2, "upper_mark_eV": -2.2}, "O 2p": {"electrons_per_atom": 4.8, "centre_eV": -3.05, "lower_mark_eV": -5.9, "upper_mark_eV": -1.3}}, "states_at_the_fermi_level_per_eV_per_atom": 0.19, "mean_states_per_eV_per_atom_in_ranges_from_the_fermi_level": {"−1.5 to 0 eV": 0.44, "−0.3 to 0 eV": 0.27, "0 to 0.3 eV": 0.5, "0 to 1.5 eV": 0.15}, "shares_at_the_fermi_level_percent": {"Rh 4d": 50, "O 2p": 44, "Ac 6d": 2, "Sn 5p": 1, "Ac 5f": 1, "the rest": 2}, "states_at_the_fermi_level_per_eV_per_atom_of_its_element": {"Rh 4d": 0.84, "Ac 6d": 0.039, "Ac 5f": 0.013, "Sn 5s": 0.006, "Sn 5p": 0.016, "O 2p": 0.12}}, "ground_state": {"method": "r²SCAN", "program": "our DFT code", "energy_above_hull_meV_per_atom": 81, "magnetic_order": "ferromagnetic", "kind_of_order_is_decided_in_this_method": false}, "notes_on_the_results": {"notes": ["Within 1.5 eV of the Fermi level the density of states, per eV and atom and averaged over about 0.1 eV, is highest (0.85) at −1.30 eV. Within 1.5 eV of the Fermi level it is lowest (0.000) at +1.45 eV.", "The remaining notes are on the crystal's structure and ground state.", "The magnetic order is undecided, since the lowest states are too close to rank with confidence.", "The Rh ions lie on a symmetry axis and, by a rough count from the net moment, may have their d level partly filled, and no run started from a Jahn–Teller distortion that alternates from ion to ion. So r²SCAN could have missed a gap that needs such a distortion, or an order of the orbitals or charges."]}, "run_times": {"this_property": ["Our DFT code, r²SCAN single point with density of states (18 atoms, 256 k-points, 1,176-point k-mesh for the density of states, spin-polarised): 75 s on 16 vCPUs (Intel Xeon)."]}}